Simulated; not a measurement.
{"formula": "MgNiIr2", "space_group": "C2/m", "property": "relaxed structure and formation energy", "method": {"name": "r²SCAN", "program": "our DFT code", "known_error": "On magnetic metals in our tests, it missed measured formation enthalpies by 0.08 eV per atom and volumes by 2% on average. Its competing phases and elements may have used any of our builds. Put on one zero, their energies agreed within 0.13 meV per atom in nine of ten, but about one magnetic run in fifty ended in another state."}, "notes": ["A learned potential took the relaxation's first steps, and DFT finished it. No distortion of lower symmetry was looked for, except any that an order of spins or orbitals brings, so the crystal may be unstable against one.", "The values with spin–orbit coupling rest on a further run, with no atom moved and the spins started along c. All the others leave it out. In our tests on six compounds, our DFT code and VASP differed by 0.01 eV per atom on average in the coupling's effect on the formation energy.", "The hull is built from a list of measured and predicted phases of these elements, in the same method. Most of those were relaxed by a learned potential and then loosely by DFT, which in a few left the potential's cell as it was.", "In our tests the cohesive energies of 22 transition metals missed by 0.4 eV per atom on average, and a compound carries its elements' errors in proportion.", "The states at the Fermi level are averaged over about 0.1 eV.", "The formation energy is relative to hcp Mg, ferromagnetic fcc Ni and fcc Ir.", "Our list of phases has no other structure of this formula, so none was compared.", "r²SCAN can give a metal moments that are too large, or that the real one lacks, and can choose the wrong order."], "caution": "Some of these results are doubtful; see the notes after them.", "structure": {"cell": {"a": 8.751, "b": 2.731, "c": 4.709, "beta": 100.98}, "sites": [["Mg", "2a", 0, 0, 0], ["Ni", "2d", 0, 0.5, 0.5], ["Ir", "4i", 0.2424, 0, 0.7354]], "relaxed_in": "r²SCAN", "before_relaxation": {"source": "a calculated one from the Alexandria database", "space_group": "C2/m", "cell": {"a": 8.888, "b": 2.746, "c": 4.727, "beta": 101.19}, "sites": [["Mg", "2a", 0, 0, 0], ["Ni", "2d", 0, 0.5, 0.5], ["Ir", "4i", 0.2415, 0, 0.7358]]}}, "values": {"formation_energy_eV_per_atom": -0.142, "energy_above_hull_meV_per_atom": 108, "cohesive_energy_eV_per_atom": 5.3, "band_gap_eV": 0.0, "states_at_fermi_level_per_eV_per_atom": 0.84, "unenhanced_sommerfeld_coefficient_mJ_per_K2_per_mol_of_atoms": 1.99, "density_g_per_cm3": 14.05, "volume_Å3_per_atom": 13.81, "magnetic_order": "ferromagnetic", "kind_of_order_is_decided_in_this_method": false, "net_moment_μB_per_formula_unit": 1.06, "formation_energy_with_spin_orbit_eV_per_atom": -0.153, "band_gap_with_spin_orbit_eV": 0.0, "states_at_fermi_level_with_spin_orbit_per_eV_per_atom": 0.75, "dimensions_of_bonding": 3, "is_polar": false, "nearest_neighbours_Å": {"Ni–Ir": 2.59, "Mg–Ir": 2.66}, "neighbours": {"Mg": "6 Ir (2 at 2.66 and 4 at 2.73 Å), 4 Ni at 2.72 Å and 2 Mg at 2.73 Å [cuboctahedron]", "Ni": "6 Ir (4 at 2.59 and 2 at 2.69 Å), 4 Mg at 2.72 Å and 2 Ni at 2.73 Å [cuboctahedron]", "Ir": "3 Ni (2 at 2.59 and 1 at 2.69 Å), 6 Ir (2 at 2.63, 2 at 2.73 and 2 at 2.82 Å) and 3 Mg (1 at 2.66 and 2 at 2.73 Å) [cuboctahedron]"}, "lowest_mixture_of_other_formulas": [{"formula": "Mg2Ir3", "space_group": "C2/m", "share_of_atoms": 0.417, "formation_energy_eV_per_atom": -0.377, "structure_is_from": "the Materials Project"}, {"formula": "MgIr3", "space_group": "Imm2", "share_of_atoms": 0.333, "formation_energy_eV_per_atom": -0.28, "structure_is_by_analogy": true}, {"formula": "Ni", "share_of_atoms": 0.25}], "energy_above_that_mixture_meV_per_atom": 108}, "notes_on_the_results": {"notes": ["The magnetic order is undecided, since the lowest states are too close to rank with confidence."]}, "run_times": {"relaxation_and_ground_state": ["The learned potential PET-OMat, first guess at the structure, which DFT may not use (4 atoms): 13 s on 4 vCPUs (AMD EPYC).", "Our DFT code, r²SCAN single point, 9 runs (4 atoms): from 7 s (160 k-points, spin-polarised) to 20 s (960 k-points, spin-polarised, light settings) on 4 vCPUs, summing to 2.3 min.", "Our DFT code, r²SCAN single point, 10 runs (spin-polarised): from 7 s (8 atoms, 450 k-points, light settings) to 34 s (8 atoms, 2,160 k-points) on 16 vCPUs, summing to 2.9 min.", "Our DFT code, r²SCAN relaxation, 5 runs (spin-polarised): from 15 s (4 atoms, 756 k-points, 6 steps) to 60 s (4 atoms, 3,960 k-points, 7 steps) on 16 vCPUs, summing to 3.1 min.", "Our DFT code, r²SCAN single point with band energies (4 atoms, 4,320 k-points, bands at 1,038 k-points, spin-polarised): 42 s on 16 vCPUs (AMD EPYC).", "Our DFT code, r²SCAN single point with density of states (4 atoms, 2,940 k-points, spin-polarised): 30 s on 16 vCPUs (AMD EPYC).", "Our DFT code, r²SCAN+SOC single point with density of states (4 atoms, 2,940 k-points): 39 s on 16 vCPUs (AMD EPYC).", "Together these used 2.2 vCPU-hours."]}}